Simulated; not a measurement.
{"subject": "A step of wet etching: the Si–F bond of SiF₃–F, attacked in water by NH₃, with 3 further water molecules", "context": "The molecule can be a dissolved product of etching. The etchant is met in ammonia and the SC-1 clean. Clusters and etchants are crossed systematically, so this needn't be a workable etch, and one step's rate isn't a film's etch rate.", "cluster_smiles": "F[Si:1](F)(F)[F:2]", "etchant_smiles": "[NH3:3]", "numbered_atoms": "1 is the centre, 2 leaves it, and 3 or an atom like it attacks. Protons on N, O, S and halogens are free to move, so the names are of the starting forms.", "total_charge": 0, "method": {"search": "A learned potential (OrbMol-v2), with a correction for the solvent that we fitted to DFT, searched at random for the complexes, intermediates and saddles, with protons passing directly or by way of the other molecules. It kept only paths on which the named etchant breaks the named bond, though a water may bind the centre too, and which leave the cluster's other bonds whole. So an attack by another of the molecules, on another bond or on a capping group may be faster. Most of that search ran on a quicker network that we taught to copy the potential, which then refined the lowest. All structures are closed shells, so no path by way of radicals, or of the solid's own electrons and holes, was searched.", "structures_and_vibrations": "B3LYP-D4 in PySCF, in a C-PCM continuum of water with SMD's radii (but at least 2 Å for metals), then converged the lowest candidates, followed each saddle downhill to both its ends by relaxations in short steps, and gave the vibrations, by differences of its forces. Its basis is def2-SVP on H to F, and def2-TZVP on heavier atoms without the main groups' f functions, with diffuse functions on N, chalcogens and halogens. Every structure, vibration and energy here is from DFT or beyond. ", "energies": "Final energies are single points by PySCF, in the def2-TZVPD basis with density fitting, in SMD's continuum of water at 25 °C, with SMD18's radii for Br and I and at least 2 Å for each metal. Elements past Kr have def2's scalar-relativistic core potentials, and there is no other relativity, no spin–orbit coupling and no counterpoise correction. The second continuum is C-PCM, with 1.2 times the van der Waals radii (1.32 Å for H, and at least 2.4 Å for metals) and no surface tensions. The values in a vacuum are on the same structures. There most ions with two or more negative charges don't bind their last electrons, which only the basis holds in. CCSD(T) is a composite estimate of its basis limit in a vacuum, with ωB97M-V's solvation energy added: Hartree–Fock in quadruple zeta, MP2's correlation extrapolated from triple and quadruple zeta (both by PySCF), and Psi4's DLPNO-CCSD(T) less its local MP2 in triple zeta, with its normal cut-offs, but for a tight one on pairs and looser ones on triples. The bases are jun-cc-pV(n+d)Z for H, B to F and Al to Cl, cc-pwCVnZ for the d block, and aug-cc-pwCVnZ less its highest diffuse shell for the heavier p block, with core potentials from Cu on. The d block's outer cores and the heavier p block's d shells are correlated, and other cores are frozen. On 14 small reactions of ours, the local approximation was 0.014 eV (0.6% of their mean size) from canonical CCSD(T) on average, and at most 0.04 eV (3%), and bound every complex a little too weakly.", "charges_and_bond_orders": "Charges, Wiberg's bond orders (both in intrinsic atomic orbitals) and frontier levels are ωB97M-V's in SMD. Atoms are numbered by their lines in that point's own structure, and angles are in degrees.", "free_energies": "A free energy adds to each method's energy the zero-point and thermal terms of a rigid rotor and harmonic oscillator, with Grimme's free-rotor entropy for soft modes, at 1 mol/L. Each state is the lowest arrangement that was found for it, with no symmetry number or entropy of conformers, so values are for one bond. Changes of conformer and of hydrogen bonds, the moves of protons away from an intermediate's centre or within the reactants' and products' complexes, and a metal's uptake of water are all taken to be fast.", "barriers_and_rates": "The barrier is the largest rise in free energy along the path, from the separate reactants, their complex, or any intermediate that is reached before that rise's top. B3LYP-D4, with estimated thermal terms, judges which minima off the path are so reached. But where such a minimum seemed deep enough to raise the barrier, and its way in lay within about 30 kJ/mol of that top, ωB97M-V at 25 °C settles it for all methods. Every method's barrier is along the path that is lowest by ωB97M-V, which needn't be its own lowest. Rates are Eyring's, with no tunnelling or recrossing. The continuum is that of pure water at 25 °C at every temperature, which is a rough stand-in for a hot or concentrated bath, and its own entropy is counted in the energy. Bringing molecules together costs a gas's entropy here, so a barrier from the separate reactants probably grows too fast with temperature, by roughly 15 kJ/mol in 100 K, and these rates give no reliable activation energy."}, "known_errors": "These calculations missed their check against measurements, in every method. On 31 measured rates of molecules in water, ωB97M-V's barriers are 13 kJ/mol (17%) off on average, which is over a hundredfold in rate. It orders 49 of 53 clearly different pairs of molecules' rates rightly, but its differences are about as far off as the measured ones are large. Against 19 etch rates of Si, Ge and their compounds, each taken as one site's barrier, it's 27 kJ/mol (30%) off, and orders only 16 of 21 clear pairs rightly, so it doesn't predict selectivities. Its 22 activation energies are 30 kJ/mol (51%) too low on average. No molecule tested an oxidation, fluoride's attack on Si, or any bond of Si or Ge but Si–O, and nothing tested HfO₂, ZrO₂, a low-k film or any III–V compound but AlN. In our own tests, three new searches in place of the one, with an earlier and less thorough way of following them up, moved 102 barriers by 4 kJ/mol (6%) on average, 13 of them by over 10, and by at most 26. Converging and vibrating the structures again in a triple-zeta basis on every atom moved 21 smaller cases' barriers by 1.2 kJ/mol (1.4%) on average, and by at most 4. The forces leave out the grid's response. Adding it, on a finer grid, moved 34 structures' free energies by 0.3 kJ/mol on average (0.4% of a typical barrier), and by at most 3.", "separate_reactants": {"about": "The zero of every level is the cluster alone at 1 mol/L, and the etchant together with its waters at 1 mol/L, each in the continuum.", "cluster": {"centre": "Si2", "centre's_charge": 2.23, "centre's_neighbours": [{"atoms": "Si2–F5", "group": "F, which leaves", "length_ang": 1.571, "bond_order": 0.68, "charge": -0.56, "hydrogen_bonds_accepted": 0}, {"atoms": "Si2–F1", "group": "F", "length_ang": 1.571, "bond_order": 0.68, "charge": -0.56, "hydrogen_bonds_accepted": 0, "angle_from_the_leaving_atom": 109}, {"atoms": "Si2–F3", "group": "F", "length_ang": 1.572, "bond_order": 0.68, "charge": -0.56, "hydrogen_bonds_accepted": 0, "angle_from_the_leaving_atom": 109}, {"atoms": "Si2–F4", "group": "F", "length_ang": 1.571, "bond_order": 0.68, "charge": -0.56, "hydrogen_bonds_accepted": 0, "angle_from_the_leaving_atom": 109}], "highest_filled_eV": -15.224, "lowest_empty_eV": 0.583}, "etchant_with_its_waters": {"molecules": "NH₃ + 3 H₂O", "highest_filled_eV": -10.594, "imaginary_modes_counted_as_real_per_cm": ["14i"]}}, "mechanism": "associative: the centre takes a new group, and the bond breaks afterwards", "lowest_path_found": [{"point": "the reactants' complex", "molecules": "SiF₄ + NH₃ + 3 H₂O", "free_energy_at_25_C_kJ_per_mol": {"ωB97M-V": 31.3, "PBE0-D3(BJ)": 32.0, "r²SCAN-D4": 28.7, "LC-ωPBE-D3(BJ)": 32.0, "CCSD(T)": 32.6, "ωB97M-V in C-PCM": 37.6}, "energy_without_thermal_terms_by_ωB97M-V_kJ_per_mol": -14.7, "centre": "Si2", "centre's_charge": 2.21, "centre's_neighbours": [{"atoms": "Si2–F5", "group": "F, which leaves", "length_ang": 1.571, "bond_order": 0.68, "charge": -0.55, "hydrogen_bonds_accepted": 0}, {"atoms": "Si2–F1", "group": "F", "length_ang": 1.573, "bond_order": 0.68, "charge": -0.56, "hydrogen_bonds_accepted": 0, "angle_from_the_leaving_atom": 109}, {"atoms": "Si2–F3", "group": "F", "length_ang": 1.57, "bond_order": 0.68, "charge": -0.55, "hydrogen_bonds_accepted": 0, "angle_from_the_leaving_atom": 110}, {"atoms": "Si2–F4", "group": "F", "length_ang": 1.57, "bond_order": 0.68, "charge": -0.55, "hydrogen_bonds_accepted": 0, "angle_from_the_leaving_atom": 110}], "imaginary_modes_counted_as_real_per_cm": ["25i"]}, {"point": "held point 1", "what": "No lower saddle was found for this part, in which Si2–O7 forms, H13 moves from O7 to O8 and H16 moves from O8 to N6. In its place this is the structure relaxed with Si2–O7 held apart, from which DFT falls to the bonded side when it's let go.", "force_left_on_that_bond_eV_per_ang": 0.07, "free_energy_at_25_C_kJ_per_mol": {"ωB97M-V": 30.8, "PBE0-D3(BJ)": 32.5, "r²SCAN-D4": 29.1, "LC-ωPBE-D3(BJ)": 32.2, "CCSD(T)": 32.8, "ωB97M-V in C-PCM": 34.1}, "energy_without_thermal_terms_by_ωB97M-V_kJ_per_mol": -16.1, "note": "By ωB97M-V, with the thermal terms, it lies under a neighbouring minimum, and so is no barrier from that side.", "centre": "Si2", "centre's_charge": 2.2, "centre's_neighbours": [{"atoms": "Si2–F5", "group": "F, which leaves", "length_ang": 1.575, "bond_order": 0.68, "charge": -0.56, "hydrogen_bonds_accepted": 0}, {"atoms": "Si2–F1", "group": "F", "length_ang": 1.57, "bond_order": 0.68, "charge": -0.55, "hydrogen_bonds_accepted": 0, "angle_from_the_leaving_atom": 108}, {"atoms": "Si2–F3", "group": "F", "length_ang": 1.571, "bond_order": 0.68, "charge": -0.55, "hydrogen_bonds_accepted": 0, "angle_from_the_leaving_atom": 108}, {"atoms": "Si2–F4", "group": "F", "length_ang": 1.572, "bond_order": 0.68, "charge": -0.55, "hydrogen_bonds_accepted": 0, "angle_from_the_leaving_atom": 109}, {"atoms": "Si2–O7", "group": "OH₂", "length_ang": 3.368, "bond_order": 0, "charge": -0.8, "hydrogen_bonds_accepted": 1, "angle_from_the_leaving_atom": 177}], "other_imaginary_modes_counted_as_real_per_cm": ["15i"]}, {"point": "intermediate 1", "what": "an adduct", "molecules": "SiHOF₄⁻ + NH₄⁺ + 2 H₂O", "free_energy_at_25_C_kJ_per_mol": {"ωB97M-V": -65.6, "PBE0-D3(BJ)": -63.8, "r²SCAN-D4": -67.4, "LC-ωPBE-D3(BJ)": -69.4, "CCSD(T)": -55.6, "ωB97M-V in C-PCM": -63.5}, "energy_without_thermal_terms_by_ωB97M-V_kJ_per_mol": -135.9, "centre": "Si2", "centre's_charge": 2.06, "centre's_neighbours": [{"atoms": "Si2–F5", "group": "F, which leaves", "length_ang": 1.634, "bond_order": 0.6, "charge": -0.6, "hydrogen_bonds_accepted": 0}, {"atoms": "Si2–F1", "group": "F", "length_ang": 1.688, "bond_order": 0.53, "charge": -0.65, "hydrogen_bonds_accepted": 0, "angle_from_the_leaving_atom": 90}, {"atoms": "Si2–F3", "group": "F", "length_ang": 1.706, "bond_order": 0.49, "charge": -0.62, "hydrogen_bonds_accepted": 1, "angle_from_the_leaving_atom": 89}, {"atoms": "Si2–F4", "group": "F", "length_ang": 1.633, "bond_order": 0.6, "charge": -0.6, "hydrogen_bonds_accepted": 0, "angle_from_the_leaving_atom": 117}, {"atoms": "Si2–O7", "group": "OH", "length_ang": 1.664, "bond_order": 0.7, "charge": -0.89, "hydrogen_bonds_accepted": 1, "angle_from_the_leaving_atom": 122}]}, {"point": "saddle 1", "what": "Between the two ends of its descents, H14 moves from O8 to O7 and H16 moves from N6 to O8.", "unstable_mode_per_cm": "686i", "that_mode_mostly_changes": ["O8–H14", "O7–H14"], "free_energy_at_25_C_kJ_per_mol": {"ωB97M-V": -12.4, "PBE0-D3(BJ)": -18.2, "r²SCAN-D4": -25.5, "LC-ωPBE-D3(BJ)": -20.3, "CCSD(T)": 1.4, "ωB97M-V in C-PCM": -10.1}, "energy_without_thermal_terms_by_ωB97M-V_kJ_per_mol": -61.4, "centre": "Si2", "centre's_charge": 2.08, "centre's_neighbours": [{"atoms": "Si2–F5", "group": "F, which leaves", "length_ang": 1.674, "bond_order": 0.56, "charge": -0.63, "hydrogen_bonds_accepted": 0}, {"atoms": "Si2–F1", "group": "F", "length_ang": 1.632, "bond_order": 0.59, "charge": -0.6, "hydrogen_bonds_accepted": 0, "angle_from_the_leaving_atom": 90}, {"atoms": "Si2–F3", "group": "F", "length_ang": 1.63, "bond_order": 0.6, "charge": -0.6, "hydrogen_bonds_accepted": 0, "angle_from_the_leaving_atom": 91}, {"atoms": "Si2–F4", "group": "F", "length_ang": 1.633, "bond_order": 0.6, "charge": -0.6, "hydrogen_bonds_accepted": 0, "angle_from_the_leaving_atom": 90}, {"atoms": "Si2–O7", "group": "OH₂", "length_ang": 1.762, "bond_order": 0.54, "charge": -0.8, "hydrogen_bonds_accepted": 0, "angle_from_the_leaving_atom": 176}], "other_changing_bonds": [{"atoms": "N6–H16", "length_ang": 1.503, "bond_order": 0.28}, {"atoms": "O7–H14", "length_ang": 1.197, "bond_order": 0.43}, {"atoms": "O8–H14", "length_ang": 1.217, "bond_order": 0.41}, {"atoms": "O8–H16", "length_ang": 1.078, "bond_order": 0.58}], "other_imaginary_modes_counted_as_real_per_cm": ["27i"]}, {"point": "intermediate 2", "what": "an adduct", "molecules": "SiH₂OF₄ + NH₃ + 2 H₂O", "free_energy_at_25_C_kJ_per_mol": {"ωB97M-V": -12.6, "PBE0-D3(BJ)": -14.5, "r²SCAN-D4": -19.5, "LC-ωPBE-D3(BJ)": -16.9, "CCSD(T)": -2.5, "ωB97M-V in C-PCM": -11.2}, "energy_without_thermal_terms_by_ωB97M-V_kJ_per_mol": -68.5, "centre": "Si2", "centre's_charge": 2.09, "centre's_neighbours": [{"atoms": "Si2–F5", "group": "F, which leaves", "length_ang": 1.662, "bond_order": 0.57, "charge": -0.62, "hydrogen_bonds_accepted": 0}, {"atoms": "Si2–F1", "group": "F", "length_ang": 1.622, "bond_order": 0.61, "charge": -0.6, "hydrogen_bonds_accepted": 0, "angle_from_the_leaving_atom": 92}, {"atoms": "Si2–F3", "group": "F", "length_ang": 1.624, "bond_order": 0.61, "charge": -0.6, "hydrogen_bonds_accepted": 0, "angle_from_the_leaving_atom": 91}, {"atoms": "Si2–F4", "group": "F", "length_ang": 1.623, "bond_order": 0.6, "charge": -0.6, "hydrogen_bonds_accepted": 0, "angle_from_the_leaving_atom": 91}, {"atoms": "Si2–O7", "group": "OH₂", "length_ang": 1.805, "bond_order": 0.48, "charge": -0.74, "hydrogen_bonds_accepted": 0, "angle_from_the_leaving_atom": 177}], "imaginary_modes_counted_as_real_per_cm": ["2i"]}, {"point": "saddle 2", "what": "Between the two ends of its descents, Si2–N6 forms.", "unstable_mode_per_cm": "86i", "that_mode_mostly_changes": ["Si2–N6"], "free_energy_at_25_C_kJ_per_mol": {"ωB97M-V": 7.9, "PBE0-D3(BJ)": 13.9, "r²SCAN-D4": 6.4, "LC-ωPBE-D3(BJ)": 6.9, "CCSD(T)": 18.0, "ωB97M-V in C-PCM": 16.0}, "energy_without_thermal_terms_by_ωB97M-V_kJ_per_mol": -44.7, "centre": "Si2", "centre's_charge": 2.07, "centre's_neighbours": [{"atoms": "Si2–F5", "group": "F, which leaves", "length_ang": 1.634, "bond_order": 0.6, "charge": -0.6, "hydrogen_bonds_accepted": 0}, {"atoms": "Si2–F1", "group": "F", "length_ang": 1.623, "bond_order": 0.6, "charge": -0.6, "hydrogen_bonds_accepted": 0, "angle_from_the_leaving_atom": 110}, {"atoms": "Si2–F3", "group": "F", "length_ang": 1.666, "bond_order": 0.55, "charge": -0.63, "hydrogen_bonds_accepted": 0, "angle_from_the_leaving_atom": 90}, {"atoms": "Si2–F4", "group": "F", "length_ang": 1.664, "bond_order": 0.55, "charge": -0.63, "hydrogen_bonds_accepted": 0, "angle_from_the_leaving_atom": 90}, {"atoms": "Si2–N6", "group": "NH₃", "length_ang": 3.369, "bond_order": 0.04, "charge": -0.88, "hydrogen_bonds_accepted": 0, "angle_from_the_leaving_atom": 75}, {"atoms": "Si2–O7", "group": "OH₂", "length_ang": 1.732, "bond_order": 0.55, "charge": -0.72, "hydrogen_bonds_accepted": 0, "angle_from_the_leaving_atom": 139}]}, {"point": "intermediate 3", "what": "an adduct", "molecules": "SiH₅NOF₄ + 2 H₂O", "free_energy_at_25_C_kJ_per_mol": {"ωB97M-V": -52.3, "PBE0-D3(BJ)": -46.0, "r²SCAN-D4": -53.4, "LC-ωPBE-D3(BJ)": -56.1, "CCSD(T)": -38.9, "ωB97M-V in C-PCM": -45.1}, "energy_without_thermal_terms_by_ωB97M-V_kJ_per_mol": -130.8, "centre": "Si2", "centre's_charge": 1.99, "centre's_neighbours": [{"atoms": "Si2–F5", "group": "F, which leaves", "length_ang": 1.692, "bond_order": 0.52, "charge": -0.6, "hydrogen_bonds_accepted": 1}, {"atoms": "Si2–F1", "group": "F", "length_ang": 1.675, "bond_order": 0.52, "charge": -0.64, "hydrogen_bonds_accepted": 0, "angle_from_the_leaving_atom": 92}, {"atoms": "Si2–F3", "group": "F", "length_ang": 1.671, "bond_order": 0.54, "charge": -0.64, "hydrogen_bonds_accepted": 0, "angle_from_the_leaving_atom": 93}, {"atoms": "Si2–F4", "group": "F", "length_ang": 1.679, "bond_order": 0.52, "charge": -0.64, "hydrogen_bonds_accepted": 0, "angle_from_the_leaving_atom": 92}, {"atoms": "Si2–N6", "group": "NH₃", "length_ang": 1.931, "bond_order": 0.45, "charge": -0.77, "hydrogen_bonds_accepted": 0, "angle_from_the_leaving_atom": 178}, {"atoms": "Si2–O7", "group": "OH₂", "length_ang": 1.883, "bond_order": 0.4, "charge": -0.71, "hydrogen_bonds_accepted": 0, "angle_from_the_leaving_atom": 90}]}, {"point": "saddle 3", "what": "Between the two ends of its descents, Si2–F5 breaks, H14 moves from O7 to O9, H15 moves from O8 to F5 and H17 moves from O9 to O8.", "unstable_mode_per_cm": "88i", "that_mode_mostly_changes": ["Si2–F5"], "free_energy_at_25_C_kJ_per_mol": {"ωB97M-V": 10.2, "PBE0-D3(BJ)": 12.5, "r²SCAN-D4": 6.1, "LC-ωPBE-D3(BJ)": 5.5, "CCSD(T)": 27.2, "ωB97M-V in C-PCM": 16.9}, "energy_without_thermal_terms_by_ωB97M-V_kJ_per_mol": -62.5, "centre": "Si2", "centre's_charge": 1.99, "centre's_neighbours": [{"atoms": "Si2–F5", "group": "FH, which leaves", "length_ang": 2.388, "bond_order": 0.14, "charge": -0.55, "hydrogen_bonds_accepted": 0}, {"atoms": "Si2–F1", "group": "F", "length_ang": 1.64, "bond_order": 0.57, "charge": -0.62, "hydrogen_bonds_accepted": 0, "angle_from_the_leaving_atom": 174}, {"atoms": "Si2–F3", "group": "F", "length_ang": 1.656, "bond_order": 0.56, "charge": -0.62, "hydrogen_bonds_accepted": 0, "angle_from_the_leaving_atom": 76}, {"atoms": "Si2–F4", "group": "F", "length_ang": 1.664, "bond_order": 0.56, "charge": -0.62, "hydrogen_bonds_accepted": 0, "angle_from_the_leaving_atom": 85}, {"atoms": "Si2–N6", "group": "NH₃", "length_ang": 1.916, "bond_order": 0.47, "charge": -0.77, "hydrogen_bonds_accepted": 0, "angle_from_the_leaving_atom": 82}, {"atoms": "Si2–O7", "group": "OH", "length_ang": 1.69, "bond_order": 0.66, "charge": -0.89, "hydrogen_bonds_accepted": 1, "angle_from_the_leaving_atom": 82}], "other_changing_bonds": [{"atoms": "F5–H15", "length_ang": 1.052, "bond_order": 0.5}, {"atoms": "O8–H15", "length_ang": 1.335, "bond_order": 0.31}]}, {"point": "the products' complex", "molecules": "SiH₄NOF₃ + HF + 2 H₂O", "free_energy_at_25_C_kJ_per_mol": {"ωB97M-V": -10.0, "PBE0-D3(BJ)": -13.5, "r²SCAN-D4": -14.0, "LC-ωPBE-D3(BJ)": -17.7, "CCSD(T)": 0.1, "ωB97M-V in C-PCM": -7.2}, "energy_without_thermal_terms_by_ωB97M-V_kJ_per_mol": -79.8, "centre": "Si2", "centre's_charge": 2.02, "centre's_neighbours": [{"atoms": "Si2–F5", "group": "FH, which leaves", "length_ang": 5.363, "bond_order": 0, "charge": -0.57, "hydrogen_bonds_accepted": 1}, {"atoms": "Si2–F1", "group": "F", "length_ang": 1.671, "bond_order": 0.56, "charge": -0.63, "hydrogen_bonds_accepted": 0}, {"atoms": "Si2–F3", "group": "F", "length_ang": 1.632, "bond_order": 0.59, "charge": -0.6, "hydrogen_bonds_accepted": 0}, {"atoms": "Si2–F4", "group": "F", "length_ang": 1.631, "bond_order": 0.59, "charge": -0.6, "hydrogen_bonds_accepted": 0}, {"atoms": "Si2–N6", "group": "NH₃", "length_ang": 1.944, "bond_order": 0.44, "charge": -0.78, "hydrogen_bonds_accepted": 0}, {"atoms": "Si2–O7", "group": "OH", "length_ang": 1.641, "bond_order": 0.74, "charge": -0.9, "hydrogen_bonds_accepted": 1}]}], "barrier": {"at_25_C_kJ_per_mol": {"ωB97M-V": 75.8, "PBE0-D3(BJ)": 77.7, "r²SCAN-D4": 73.8, "LC-ωPBE-D3(BJ)": 76.3, "CCSD(T)": 82.8, "ωB97M-V in C-PCM": 80.4}, "range_over_the_methods_kJ_per_mol": 9.0, "that_range_as_percent_of_ωB97M-V's_barrier": 12, "by_ωB97M-V_it_runs": "from intermediate 1 to saddle 3", "its_parts_by_ωB97M-V_kJ_per_mol": {"energy_in_a_vacuum": 60.3, "the_continuum": 13.0, "zero_point_energy": -3.3, "thermal_enthalpy": -5.2, "minus_T_times_entropy": 10.9}, "the_same_rise_by_the_structures'_B3LYP-D4_kJ_per_mol": 74.6}, "rates": [{"celsius": 25, "barrier_by_ωB97M-V_kJ_per_mol": 75.8, "log10_of_the_rate_per_second_with_1_mol_per_L_of_etchant": {"ωB97M-V": -0.5, "PBE0-D3(BJ)": -0.8, "r²SCAN-D4": -0.1, "LC-ωPBE-D3(BJ)": -0.6, "CCSD(T)": -1.7, "ωB97M-V in C-PCM": -1.3}}, {"celsius": 80, "barrier_by_ωB97M-V_kJ_per_mol": 77.4, "log10_of_the_rate_per_second_with_1_mol_per_L_of_etchant": {"ωB97M-V": 1.4, "PBE0-D3(BJ)": 1.3, "r²SCAN-D4": 1.8, "LC-ωPBE-D3(BJ)": 1.5, "CCSD(T)": 0.4, "ωB97M-V in C-PCM": 0.7}}], "another_path": {"mechanism": "associative: the centre takes a new group, and the bond breaks afterwards", "points": ["the reactants' complex", {"point": "held point 2", "what": "No lower saddle was found for this part, in which Si2–O9 forms. In its place this is the structure relaxed with Si2–O9 held apart, from which DFT falls to the bonded side when it's let go.", "force_left_on_that_bond_eV_per_ang": 0.09, "free_energy_at_25_C_kJ_per_mol": {"ωB97M-V": 33.9, "PBE0-D3(BJ)": 35.9, "r²SCAN-D4": 31.6, "LC-ωPBE-D3(BJ)": 36.3, "CCSD(T)": 36.4, "ωB97M-V in C-PCM": 36.4}, "energy_without_thermal_terms_by_ωB97M-V_kJ_per_mol": -18.3, "centre": "Si2", "centre's_charge": 2.2, "centre's_neighbours": [{"atoms": "Si2–F5", "group": "F, which leaves", "length_ang": 1.573, "bond_order": 0.68, "charge": -0.56, "hydrogen_bonds_accepted": 0}, {"atoms": "Si2–F1", "group": "F", "length_ang": 1.57, "bond_order": 0.68, "charge": -0.55, "hydrogen_bonds_accepted": 0, "angle_from_the_leaving_atom": 110}, {"atoms": "Si2–F3", "group": "F", "length_ang": 1.57, "bond_order": 0.68, "charge": -0.55, "hydrogen_bonds_accepted": 0, "angle_from_the_leaving_atom": 110}, {"atoms": "Si2–F4", "group": "F", "length_ang": 1.575, "bond_order": 0.68, "charge": -0.56, "hydrogen_bonds_accepted": 0, "angle_from_the_leaving_atom": 108}, {"atoms": "Si2–O9", "group": "OH₂", "length_ang": 3.367, "bond_order": 0.03, "charge": -0.84, "hydrogen_bonds_accepted": 0, "angle_from_the_leaving_atom": 76}]}, "intermediate 2", "saddle 2", "intermediate 3", "saddle 3", "the products' complex"], "barrier_at_25_C_kJ_per_mol": {"ωB97M-V": 75.8, "PBE0-D3(BJ)": 77.7, "r²SCAN-D4": 73.8, "LC-ωPBE-D3(BJ)": 76.3, "CCSD(T)": 82.8, "ωB97M-V in C-PCM": 80.4}}, "net_reaction": {"about": "That bond's reaction with the neutral reagent, between separate molecules in the continuum with no explicit water, each at 1 mol/L but for water, which is pure. Against eight measured equilibria, ωB97M-V's net reactions are 28 kJ/mol (109%) too favourable for the four in which HF replaces a borate's OH, and 6 (47%) off on average for the rest. Against the NBS tables (Wagman et al., J. Phys. Chem. Ref. Data 11, Suppl. 2, 1982), ωB97M-V in SMD hydrates a lone HF 14 kJ/mol (43%) too weakly, and a water 4 kJ/mol (16%) too strongly, which by itself makes the side with HF too high.", "smiles": "F[Si](F)(F)F + N >> F + N[Si](F)(F)F", "free_energy_at_25_C_kJ_per_mol": {"ωB97M-V": 42.9, "PBE0-D3(BJ)": 40.0, "r²SCAN-D4": 49.4, "LC-ωPBE-D3(BJ)": 36.7, "CCSD(T)": 47.5, "ωB97M-V in C-PCM": 46.8}, "energy_without_thermal_terms_by_ωB97M-V_kJ_per_mol": 44.8}, "other_saddles_or_held_points": {"about": "These are the structures' own B3LYP-D4 energies, with no thermal terms, above the reactants' complex. None is on the paths above.", "list": [{"between": ["intermediate 3", "an adduct"], "is_a_saddle": true, "energy_kJ_per_mol": -69.4, "changing_bonds_ang": ["O–H 2.76", "O–H 1.05", "O–H 1.46"]}, {"between": ["the products' complex", "an adduct"], "is_a_saddle": true, "energy_kJ_per_mol": -54.2, "changing_bonds_ang": ["Si–F 2.72", "F–H 1.03", "O–H 1.38"]}, {"between": ["intermediate 2", "an adduct"], "is_a_saddle": true, "energy_kJ_per_mol": -39.2, "changing_bonds_ang": ["Si–O 3.05"]}, {"between": ["intermediate 3", "intermediate 1"], "is_a_saddle": true, "energy_kJ_per_mol": -37.7, "changing_bonds_ang": ["Si–N 2.78", "N–H 2.01", "O–H 1.52", "O–H 1.03", "O–H 1.09", "O–H 1.37"]}, {"between": ["intermediate 1", "an adduct"], "is_a_saddle": true, "energy_kJ_per_mol": -18.7, "changing_bonds_ang": ["Si–N 3.18", "O–H 1.09", "O–H 1.38"]}]}, "starts_in_the_search": 7504, "series": ["Si–F, with OH or F on the centre, in which what changes is the number of F groups on the centre", "SiF₃–F with each etchant"], "structures_ang": {"the separate cluster": ["F 1.535 -0.310 -0.124", "Si 0.000 0.000 0.000", "F -0.538 0.541 -1.374", "F -0.227 1.084 1.115", "F -0.770 -1.315 0.383"], "the reactants' complex": ["F -3.054 2.093 -0.705", "Si -1.726 1.323 -0.360", "F -0.641 2.361 0.101", "F -2.018 0.299 0.794", "F -1.234 0.558 -1.640", "N -0.462 -2.352 -0.296", "O 1.284 -0.401 0.394", "O 1.990 1.272 -1.710", "O 0.643 0.833 2.797", "H -0.837 -2.208 -1.237", "H -0.052 -3.289 -0.284", "H -1.265 -2.376 0.338", "H 0.646 -1.152 0.138", "H 2.123 -0.843 0.594", "H 1.703 0.662 -0.989", "H 1.439 1.028 -2.468", "H 0.610 1.781 2.602", "H 0.852 0.410 1.931"], "held point 1": ["F 0.999 -1.109 0.142", "Si -0.218 -1.965 -0.359", "F -1.245 -1.076 -1.147", "F -0.930 -2.665 0.855", "F 0.326 -3.077 -1.331", "N 1.176 1.049 -2.277", "O -1.310 0.516 1.640", "O -0.536 2.100 -0.414", "O 0.340 -0.681 3.492", "H 1.972 0.553 -1.869", "H 1.566 1.783 -2.874", "H 0.708 0.389 -2.903", "H -1.030 1.094 0.883", "H -2.224 0.259 1.453", "H -0.129 2.925 -0.111", "H 0.111 1.714 -1.087", "H -0.243 -0.298 2.797", "H 0.666 -1.510 3.112"], "intermediate 1": ["F -0.797 2.585 -2.664", "Si -1.125 1.439 -1.469", "F -1.475 0.274 -0.273", "F -2.564 2.150 -1.168", "F -1.118 0.253 -2.593", "N 0.989 0.527 1.737", "O 0.245 1.842 -0.615", "O -0.875 -2.406 -0.283", "O 1.577 -2.083 0.890", "H 0.190 0.515 2.380", "H 1.243 -0.459 1.478", "H 1.783 0.979 2.201", "H 0.787 2.546 -1.001", "H 0.731 1.059 0.874", "H -1.135 -1.463 -0.352", "H -0.850 -2.725 -1.198", "H 0.714 -2.300 0.455", "H 1.678 -2.734 1.600"], "saddle 1": ["F 2.190 -0.048 -0.039", "Si 1.193 -1.266 0.392", "F 0.013 -1.688 -0.651", "F 1.252 -2.090 1.800", "F 2.249 -2.366 -0.296", "N 0.054 1.295 -2.517", "O 0.170 -0.059 1.167", "O -0.437 1.926 -0.065", "O -1.965 -0.999 2.482", "H -0.392 0.398 -2.729", "H 1.057 1.171 -2.677", "H -0.280 1.967 -3.212", "H -0.622 -0.410 1.660", "H -0.129 0.938 0.574", "H 0.143 2.660 0.196", "H -0.228 1.708 -1.100", "H -1.703 -1.668 3.136", "H -2.564 -1.469 1.880"], "intermediate 2": ["F -0.872 -1.500 -0.202", "Si 0.648 -1.665 0.339", "F 0.844 -2.252 1.840", "F 1.850 -1.109 -0.598", "F 0.792 -3.186 -0.314", "N -0.492 0.819 -2.735", "O 0.593 -0.021 1.083", "O 0.379 1.948 -0.469", "O -1.027 0.352 3.095", "H 0.190 0.152 -3.105", "H -0.714 1.465 -3.497", "H -1.345 0.288 -2.542", "H -0.036 0.114 1.863", "H 0.525 0.808 0.449", "H 1.241 2.356 -0.645", "H 0.065 1.556 -1.364", "H -1.912 -0.004 2.912", "H -0.730 -0.122 3.889"], "saddle 2": ["F 1.557 -1.997 -2.153", "Si 0.852 -1.576 -0.753", "F 2.264 -1.044 -0.047", "F -0.690 -1.945 -1.260", "F 0.821 -2.850 0.269", "N -0.730 -0.422 1.988", "O 0.365 0.086 -0.789", "O -1.974 0.983 -1.218", "O 1.717 1.985 0.236", "H -0.175 0.435 1.962", "H 1.155 2.760 0.394", "H -1.086 -0.511 2.942", "H -0.598 0.397 -0.987", "H 0.925 0.839 -0.366", "H -1.543 -0.256 1.391", "H -2.623 0.589 -0.612", "H 2.070 1.750 1.111", "H -2.307 0.779 -2.108"], "intermediate 3": ["F -0.737 0.386 -1.168", "Si 0.784 0.762 -0.573", "F 0.892 2.191 -1.431", "F 2.335 0.889 0.055", "F 0.122 1.521 0.787", "N 1.543 -0.165 -2.087", "O 0.698 -0.901 0.307", "O -2.253 0.847 1.986", "O -1.605 -1.649 1.143", "H 2.470 0.198 -2.327", "H 1.653 -1.171 -1.922", "H 0.958 -0.067 -2.923", "H -0.216 -1.230 0.648", "H 1.348 -1.027 1.018", "H -1.462 1.221 1.546", "H -3.009 1.258 1.538", "H -1.967 -0.801 1.512", "H -1.555 -2.263 1.892"], "saddle 3": ["F -0.397 1.211 2.845", "Si 0.476 0.741 1.539", "F 1.677 -0.083 2.330", "F 1.466 2.072 1.406", "F 1.802 -0.170 -0.226", "N -0.412 -0.951 1.397", "O -0.492 1.243 0.249", "O 0.852 -0.602 -2.372", "O -1.684 -0.155 -1.751", "H -0.358 -1.485 2.271", "H 0.011 -1.538 0.670", "H -1.404 -0.857 1.158", "H -0.237 2.100 -0.123", "H -1.378 0.406 -0.995", "H 1.388 -0.359 -1.174", "H 0.997 -1.528 -2.623", "H -0.139 -0.491 -2.262", "H -2.168 0.445 -2.339"], "the products' complex": ["F -1.894 1.430 -1.486", "Si -1.736 0.734 0.025", "F -3.005 -0.256 -0.243", "F -2.084 2.144 0.767", "F 3.319 -0.733 -1.000", "N -1.641 -0.053 1.801", "O -0.189 0.238 -0.205", "O 1.887 -0.998 0.939", "O 1.325 0.677 -2.359", "H 2.744 -0.879 -0.172", "H -1.450 -1.060 1.768", "H -0.897 0.365 2.370", "H 0.264 0.444 -1.070", "H -2.513 0.063 2.328", "H 1.048 0.220 -3.168", "H 1.036 -0.587 0.628", "H 1.682 -1.930 1.116", "H 2.107 0.181 -2.040"], "held point 2": ["F -1.174 -0.674 0.680", "Si -0.033 -0.952 1.721", "F 1.384 -0.956 1.045", "F -0.057 0.183 2.811", "F -0.291 -2.331 2.431", "N -1.064 2.566 0.607", "O 0.117 -0.867 -2.253", "O 0.832 1.458 -1.030", "O 0.182 -3.193 -0.784", "H 0.147 1.861 -0.407", "H -1.328 3.497 0.277", "H -0.766 2.678 1.580", "H 0.611 -0.878 -3.086", "H 0.394 -0.031 -1.796", "H -1.923 2.010 0.628", "H 1.644 1.390 -0.507", "H 1.110 -3.394 -0.593", "H 0.213 -2.367 -1.325"]}, "run_times": ["search by a learned potential (OrbMol-v2) plus a model of solvation, 2 runs (13 to 18 atoms): 248 to 1,241 s each on 16 vCPUs (AMD EPYC).", "convergence of saddles, with the descents to their ends, by B3LYP-D4 in C-PCM water, in PySCF, 10 runs (18 atoms): 256 to 560 s each on 8 vCPUs (AMD EPYC, Intel Xeon).", "relaxation of the lowest candidates by B3LYP-D4 in C-PCM water, in PySCF, 6 runs (18 atoms): 144 to 408 s each on 8 vCPUs (AMD EPYC, Intel Xeon).", "vibrations by B3LYP-D4 in C-PCM water, in PySCF, 10 runs (18 atoms): 179 to 289 s each on 16 vCPUs (AMD EPYC).", "def2-TZVPD single points in PySCF, in four functionals in SMD water, and in ωB97M-V also in C-PCM and a vacuum, 19 runs (2 to 18 atoms): 11 to 381 s each on 4 vCPUs (AMD EPYC, Intel Xeon).", "search by a learned potential (OrbMol-v2) plus a model of solvation, 4 runs (2 to 7 atoms): 11 to 131 s each on 4 vCPUs (AMD EPYC, Intel Xeon).", "relaxation of the lowest candidates by B3LYP-D4 in C-PCM water, in PySCF, 5 runs (2 to 13 atoms): 12 to 99 s each on 4 vCPUs (AMD EPYC, Intel Xeon).", "vibrations by B3LYP-D4 in C-PCM water, in PySCF, 5 runs (2 to 13 atoms): 7 to 175 s each on 4 vCPUs (AMD EPYC)."]}